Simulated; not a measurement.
{"defect": "interstitial H", "place": "8.0 Å from the electrode's outer plane at interface 1, in the amorphous SiO₂", "stack": "amorphous SiO₂ between TiN(001) electrodes with 1.7 more O per nm²", "series": ["Interstitial H, in a stack of amorphous SiO₂ between TiN(001) electrodes with 1.7 more O per nm², by its depth", "Interstitials in the middle of the oxide, in a stack of amorphous SiO₂ between TiN(001) electrodes with 1.7 more O per nm², by the element", "Interstitial H in the middle of the oxide, for amorphous SiO₂ between electrodes, by the electrode"], "model": "The clean cell has 266 atoms and an area of 116 Å², with sides of 10.8 and 10.8 Å. It repeats the electrode and the oxide with no vacuum, so it's a shorted capacitor with two interfaces, whose outer planes of metal are 20.8 Å apart. The electrode is 5 atomic planes of rock-salt TiN(001). It has r²SCAN's lattice. The oxide has 2 O atoms beyond its formula for each interface. The learned potential PET-MAD melted the oxide and cooled it over 19 ps to its bulk's density, with springs that kept the electrode whole, the silica fully bonded and the layers from mixing. r²SCAN took the lowest of 2 such stacks, tried 14 local disturbances on it (none of the last round lowered it by over 0.06 eV), and relaxed its atoms and period. It is one model, and a real interface has many structures. A barrier comes from a straight line through the oxide's inner potentials, extended towards the metal, though in a glass they can bend. ", "method": "Plane-wave PAW DFT, with waves that fade out about a cutoff of 510 eV and end at 561, a shifted 2×2×1 k-mesh and 0.2 eV of Gaussian smearing, extrapolated to none. The meta-GGA r²SCAN and the screened hybrid HSE06 each relaxed all the atoms, and the meta-GGA LAK is a single point on r²SCAN's structures. Each functional's last run had a search for lower electronic states, and a free spin unless a note says otherwise. A hybrid gives the oxide the widest gap of these, and is the least suited to the metal. The learned potential PET-MAD relaxed 45 starts at this site. r²SCAN relaxed 7 of the resulting forms, and then the lowest with its ions moved as for a higher and a lower charge. HSE06 began from r²SCAN's lowest, from any near rival of another charge, and with those moves if a level lay near the Fermi level. Before r²SCAN's lowest form was chosen, another learned potential relaxed 64 distortions of the best so far, and r²SCAN relaxed 3 of the new forms that it gave. The lattice is the clean stack's. Every formation energy includes r²SCAN's step to a 4×4×1 mesh, which is −0.02 eV. The oxide's band edges are its bulk's in the same functional, lined up by the potential at its inner atoms. A glass's lie in the tails of its bands. The cell is neutral, so any charge on the defect comes from the electrodes, whose Fermi level sets it. Every value is for this cell's 8.6 × 10¹³ defects per cm², with no correction to a lone defect. Inside the oxide that density favours smaller charges, lowers a positive defect's levels and raises a negative one's. No value has vibrations or temperature.", "known_errors": "Against 10 measured barriers for electrons, in stacks with stoichiometric interfaces, HSE06 was 1.34 eV off on average (42% of their size), mostly too low. That failed our check, as it did no better between like cases than predicting no change. Against 8 measured barriers for electrons, in stacks with oxidised interfaces, HSE06 was 0.80 eV off on average (25% of their size), mostly too low. That failed our check, as it did no better between like cases than predicting no change. A defect's shift of the barrier had the measured sign in 9 of 9 cases in HSE06, as a median over sites, though 7 of those medians were under 0.1 eV. No formation energy or size of a shift was checked. Where this model's barriers differ from a real gate's, a defect inside the oxide can take another charge there, and its energy differs by about its charge times that. In r²SCAN, doubling the cell's area (at one k-point) lowered the formation energies of charged defects inside the oxide by 0.07 to 0.21 eV in HfO₂ (four cases, averaging 3.5% of their mean size) and by 0.4 to 0.5 eV in SiO₂ (three, 23%). It moved two in amorphous Al₂O₃ by −0.1 and +0.7 eV, the second of which had rebuilt the small cell's glass, and two at an interface by up to 0.06 eV. A harder search, from other random starts, agreed within 0.02 eV in 22 of 23 sampled cases, and lowered one O vacancy in a glass by 1.4 eV (23%). Both used only PET-MAD. Further starts from another learned potential lowered 5 of 50 cases by over 0.1 eV, by a median of 0.4 eV (19%) and up to 4.8, and the method says whether this case had those. No search annealed, so a lower form can still be missed, above all in a glass.", "notes": ["By a continuum model that is good to about a factor of two, with a charge of −1 its periodic copies raise the formation energy by roughly 0.3 eV, against a lone defect's between the same electrodes.", "Only places within 3 to 4 Å of one void were tried, and in a glass a search from 1 Å away has ended half an eV apart."], "conventions": "A formation energy exchanges atoms with H₂ molecules. Edges and peaks count from the Fermi level, and the near atoms' places from the defect, with z rising through the oxide from interface 1 to 2. The barrier runs from the Fermi level to the oxide's conduction edge, and HSE06's is for its own relaxed stack. The bands' shift fades towards a far electrode because the two are shorted. A peak is one in the density of Kohn–Sham states on the oxide's atoms near the defect, between −5 and +2.8 eV, and isn't a charge transition level. An orbital of both spins that lay wholly on those atoms would count as two states. The defect's charge state counts from the clean site, and is inferred from the count of electrons, the spin and the electrode's gain of Bader electrons, where those agree. Other charge states are given if they were found within 0.7 eV in r²SCAN, or 0.35 in HSE06. The electrode's gain is a tenth to four fifths of the charge, since the oxide's polarisation offsets part of it, and its outer layer can take part.", "formation_energy_eV": {"HSE06": 1.71, "LAK": 1.44, "r²SCAN": 1.66}, "inferred_charge_state": {"HSE06": "−1", "LAK": "−1", "r²SCAN": "−1"}, "other_charge_states_found_eV_higher": {"HSE06": {"+1": 0.17}, "LAK": {"0": 0.79, "+1": 0.53}, "r²SCAN": {"0": 0.59, "+1": 0.2}}, "electron_barrier_of_the_clean_interface_eV": {"HSE06": 2.62, "LAK": 2.2, "r²SCAN": 2.47}, "agreement_of_the_functionals": {"formation_energy": "the same sign in all, with a spread of 0.27 eV, or 17% of its mean size"}, "relaxed_structure": {"HSE06": {"bonds_angstrom": {"H267": {"Si135": 1.47}}, "new_bonds_between_host_atoms_angstrom": {"Si187–O226": 1.79}, "broken_bonds_angstrom": {"Si135–O226": 3.46}, "largest_move_of_a_host_atom_angstrom": {"within 5 Å": 1.29, "beyond": 0.77}, "near_atoms_angstrom": {"H267": [0.0, 0.0, 0.0], "Si135": [-0.83, 0.78, 0.92], "O247": [0.09, 1.98, 1.49], "O206": [-1.55, -0.29, 1.94], "O227": [-1.97, 1.57, 0.05], "O199": [-2.25, -2.42, 0.68], "O182": [-1.13, -2.88, -1.66], "Si157": [-2.24, -1.74, 2.15], "Si213": [-1.56, -3.55, -0.21], "O225": [-0.13, -3.97, 0.43], "O249": [0.46, -1.76, -3.63], "Si178": [0.58, 3.28, 2.33], "Si154": [-3.45, 2.14, 0.39], "Si253": [-0.01, -3.08, -2.78], "O181": [0.35, 0.8, 4.2], "O138": [-1.46, 0.28, -4.12], "O162": [-1.42, -2.72, 3.15]}}, "r²SCAN": {"bonds_angstrom": {"H267": {"Si135": 1.47}}, "new_bonds_between_host_atoms_angstrom": {"Si187–O226": 1.79}, "broken_bonds_angstrom": {"Si135–O226": 3.47}, "largest_move_of_a_host_atom_angstrom": {"within 5 Å": 1.3, "beyond": 0.77}}}, "other_minima_without_the_electronic_search": {"HSE06": [{"eV_higher": 0.17, "bonded_to": "one O"}, {"eV_higher": 0.52, "bonded_to": "nothing", "spin_in_the_oxide_muB": 1.0}], "r²SCAN": [{"eV_higher": 0.19, "bonded_to": "one Si"}, {"eV_higher": 0.34, "bonded_to": "one Si"}, {"eV_higher": 0.59, "bonded_to": "nothing", "spin_in_the_oxide_muB": 1.0}, {"eV_higher": 0.69, "bonded_to": "one O"}, {"eV_higher": 0.9, "bonded_to": "one Si", "spin_in_the_oxide_muB": 0.2}]}, "electrons": {"HSE06": {"oxide_edges_nearest_the_defect_in_the_clean_stack_eV": {"valence": -4.79, "conduction": 2.68}, "those_edges_as_the_layer_of_defects_shifts_them_eV": {"valence": -3.72, "conduction": 3.75}, "peaks_that_it_adds_in_that_gap": [{"eV": -3.48, "state": "filled", "states_on_the_near_atoms": 2.2, "mostly_on": ["O247", "O227", "O206", "H267"]}, {"eV": -2.84, "state": "filled", "states_on_the_near_atoms": 0.8, "mostly_on": ["O181"]}, {"eV": -1.95, "state": "filled", "states_on_the_near_atoms": 1.0, "mostly_on": ["O181"]}], "bader_electrons_gained_by_the_electrode": -0.5, "bader_charges": {"H267": -0.69, "Si135": 3.22}, "their_changes_from_the_clean_stack": {"Si135": -0.12}, "spin_on_the_near_atoms_muB": 0.0, "shift_of_the_oxide's_bands_eV_by_distance_from_that_interface": {"4 Å": 0.31, "8 Å": 1.07, "12 Å": 1.42, "14 Å": 1.22, "17 Å": 0.52}}, "LAK": {"oxide_edges_nearest_the_defect_in_the_clean_stack_eV": {"valence": -3.98, "conduction": 2.24}, "those_edges_as_the_layer_of_defects_shifts_them_eV": {"valence": -2.93, "conduction": 3.29}, "peaks_that_it_adds_in_that_gap": [{"eV": -2.13, "state": "filled", "states_on_the_near_atoms": 0.7, "mostly_on": ["O181"]}, {"eV": -1.21, "state": "filled", "states_on_the_near_atoms": 1.0, "mostly_on": ["O181"]}], "bader_electrons_gained_by_the_electrode": -0.49, "bader_charges": {"H267": -0.73, "Si135": 3.28}, "their_changes_from_the_clean_stack": {"Si135": -0.1}, "spin_on_the_near_atoms_muB": 0.0, "shift_of_the_oxide's_bands_eV_by_distance_from_that_interface": {"4 Å": 0.3, "8 Å": 1.05, "12 Å": 1.4, "14 Å": 1.2, "17 Å": 0.51}}, "r²SCAN": {"oxide_edges_nearest_the_defect_in_the_clean_stack_eV": {"valence": -3.85, "conduction": 2.51}, "those_edges_as_the_layer_of_defects_shifts_them_eV": {"valence": -2.8, "conduction": 3.56}, "peaks_that_it_adds_in_that_gap": [{"eV": -1.95, "state": "filled", "states_on_the_near_atoms": 0.9, "mostly_on": ["O181", "O247"]}, {"eV": -1.06, "state": "filled", "states_on_the_near_atoms": 1.0, "mostly_on": ["O181"]}], "bader_electrons_gained_by_the_electrode": -0.48, "bader_charges": {"H267": -0.71, "Si135": 3.24}, "their_changes_from_the_clean_stack": {"Si135": -0.12}, "spin_on_the_near_atoms_muB": 0.0, "shift_of_the_oxide's_bands_eV_by_distance_from_that_interface": {"4 Å": 0.3, "8 Å": 1.05, "12 Å": 1.4, "14 Å": 1.2, "17 Å": 0.5}}}, "run_times": ["search of the defect's forms with the learned potential PET-MAD, 2 runs (267 atoms): 315 to 486 s each on 16 vCPUs (AMD EPYC).", "relaxation with r²SCAN, 14 runs (266 to 267 atoms): 79 to 960 s each on 16 vCPUs (AMD EPYC, Intel Xeon).", "single point with r²SCAN, 6 runs (266 to 267 atoms): 369 to 1,429 s each on 16 vCPUs (AMD EPYC, Intel Xeon).", "relaxations with a learned potential, and not DFT (267 atoms): 16 s on one shared H100.", "single point with HSE06, 4 runs (266 to 267 atoms): 184 to 319 s each on one H200.", "relaxation with HSE06, 6 runs (266 to 267 atoms): 31 to 156 s each on one H200.", "single point with LAK, 4 runs (266 to 267 atoms): 733 to 2,170 s each on 16 vCPUs (AMD EPYC, Intel Xeon)."]}